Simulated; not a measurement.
{"formula": "In2O3", "space_group": "Ia-3", "property": "the elastic constants, and the bulk, shear and Young's moduli", "method": {"name": "small strains, starting from the crystal as relaxed in r²SCAN+rVV10", "program": "our DFT code", "run_in": "r²SCAN+rVV10", "as_run": ["Our DFT code strained the relaxed crystal, in r²SCAN+rVV10."], "in_general": "The cell is strained slightly along each independent direction, its atoms are relaxed, and the elastic constants are read from the stresses, in the ground state's own method and magnetic order. The moduli are Hill's means for a dense polycrystal at 0 K. They say how a perfect crystal gives at first, and nothing of when it yields or breaks. Our DFT code, VASP or ABINIT gives the forces and stresses, and our own scripts fit the constants to them. Outside our DFT code they also relax the atoms, and they correct VASP's stress for its cutoff."}, "notes": ["Our DFT code strained the relaxed crystal, in r²SCAN+rVV10."], "values": {"bulk_modulus_in_GPa": 174, "shear_modulus_in_GPa": 64, "Young's_modulus_in_GPa": 172}, "structure": {"cell": {"a": 10.129}, "sites": [["In", "8a", 0, 0, 0], ["In", "24d", 0.2839, 0, 0.25], ["O", "48e", 0.0954, 0.1405, 0.6318]], "relaxed_in": "r²SCAN+rVV10", "starting_structure": "a measured one from the Crystallography Open Database"}, "notes_on_the_results": {"notes": ["Elastic constants in GPa (atoms relaxed under strains of about 1%): C₁₁ = 257, C₁₂ = 132, C₄₄ = 65.7.", "A polycrystal, by Hill's mean: bulk modulus 174 GPa, shear modulus 64.3 GPa, Young's modulus 172 GPa, Poisson's ratio 0.34."]}, "run_times": {"this_calculation": ["Our DFT code, r²SCAN+rVV10 relaxation in a fixed cell for the elastic constants, 3 runs (40 atoms, 32 k-points): from 30 s (3 steps) to 90 s (4 steps) on 16 vCPUs, summing to 2.9 min."]}}